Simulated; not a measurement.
{"formula": "Rb2PuI2Br4", "space_group": "C2/m", "property": "Bader charges", "method": {"name": "r²SCAN+U (U = 1 eV on Pu), with Bader's analysis of the density", "program": "our DFT code", "known_error": "In our tests on over 100 crystals, our DFT code's and VASP's mean charges of an element differed by 0.01 e in the median, and by about 0.3 e at most, in perchlorates, where our DFT code's match a calculation with all the electrons."}, "notes": ["A Bader charge is not an oxidation state: in a salt it's usually smaller, and in an alloy it also counts how the atoms share the space.", "Our own script averages the atoms' charges, and gives any maximum of the density on a bond between two like atoms of a non-metal or metalloid to those atoms.", "The values leave out spin–orbit coupling.", "The remaining notes are on the crystal's structure and ground state.", "An order of f orbitals can distort a crystal far more here than it really does.", "r²SCAN+U can choose the wrong magnetic order, or give one to a crystal that really has none."], "caution": "The crystal's structure or ground state is in some doubt; see the notes after the results.", "values": {"mean_charges_e": {"Rb": 0.87, "Pu": 2.02, "I": -0.59, "Br": -0.65}, "mean_basin_volumes_Å3": {"Rb": 31.5, "Pu": 19.7, "I": 53.6, "Br": 42.8}}, "structure": {"cell": {"a": 13.92, "b": 7.803, "c": 8.058, "beta": 123.33}, "sites": [["Rb", "4i", 0.2403, 0, 0.7038], ["Pu", "2a", 0, 0, 0], ["I", "4i", 0.2554, 0, 0.1834], ["Br", "8j", 0.0381, 0.2447, 0.278]], "relaxed_in": "r²SCAN+U (U = 1 eV on Pu)", "starting_structure": "a calculated one from the Alexandria database"}, "ground_state": {"method": "r²SCAN+U", "program": "our DFT code", "energy_above_hull_meV_per_atom": 54, "magnetic_order": "antiferromagnetic"}, "notes_on_the_results": {"notes": ["The remaining notes are on the crystal's structure and ground state.", "The crystal's relaxation began in space group I4/mmm with 9 atoms in the primitive cell, and didn't keep that symmetry.", "The ground state's moments on plutonium are the spins alone, without the orbital moments that spin–orbit coupling brings. The real moments on plutonium, and their order, may be quite different, or they may vanish."]}, "run_times": {"this_property": ["Our DFT code, r²SCAN+U single point with Bader charges (18 atoms, 60 k-points, spin-polarised): 1.8 min on 16 vCPUs (Intel Xeon)."]}}